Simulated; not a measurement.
{"material": "amorphous SiO₂/largely crystalline HfO₂ with an oxide layer of 75% Dy and 25% Nb", "family": "dipole layers between amorphous silica and largely crystalline hafnia", "design": {"dopant": "Dy", "codopant": "Nb", "share": 25}, "added_cations_1e14_per_cm2": {"Dy": 5.44, "Nb": 1.81}, "method": "Learned potentials made this structure. NEP89 quenched the two films, and PET-MAD relaxed them, and then, with every mass set to 25 u, melted the middle of the stack at 5000 K, held it at 3200 K for 4.5 ps, cooled it to 1400 K in 9 ps and then to 100 K, and relaxed it. r²SCAN in our DFT code at 500 eV (PAW, Γ point, dipole correction) then relaxed it for up to 12 steps, towards 0.12 eV/Å. Atoms tagged 0 stayed where the potentials put them, and those tagged 2 moved as one body. The undoped stacks' and crystalline oxides' values were calculated beforehand in our DFT code, with the same PAW files. A threshold shift is the vacuum step of a blank, which is the same stack with a layer of HfO₂, less this stack's. The learned potential is poor for open 4f shells, so it melted Y in place of Dy, and only the DFT relaxation tells the two apart. There Dy is trivalent, with its 4f electrons held in the core, so their levels are left out of the gap.", "check_against_measurements": "This method missed its check: for six elements, differences between mean shifts were 0.32 V off, where 0.25 was allowed and predicting no change gives 0.44. That supports a large change's direction, and not its size. The other quantities are unchecked. Measured with Dy alone, in other stacks: about −0.25 V from a 1 nm cap, of which an unknown share reached the interface (Van Elshocht et al., Journal of Vacuum Science and Technology B 27, 209, 2009). No measured shift was compared for Nb.", "limits": "There is no silicon channel, gate metal or fixed charge, and the layer was put at the interface by hand. The potentials have no explicit long-range electrostatics. PET-MAD's energies favour large dipoles more than r²SCAN's do, so it probably exaggerates differences between layers. The slab's free faces can set its gap. The melt's height is fixed by an assumed volume for each oxide, which the added thickness mostly repeats.", "note": "This is one small glass. Its step scatters from glass to glass by 0.6 to 1.2 V, depending on the layer, so only the mean of many is a prediction. A state's shares are as our DFT code divides it among the atoms, and another division would give other shares.", "caution": "Some of these results are doubtful; see the notes after them.", "zero_of_the_shifts": "The blank only adds HfO₂ to HfO₂, which should shift nothing, yet its vacuum step lies 0.26 ± 0.05 V from that of the stack with no layer, for an unknown cause. So the zero of these shifts is unsure by about that much, and those from the blank were mostly more negative than the measured ones.", "threshold_shift_of_all_cells_V": {"mean": -0.32, "standard_error": 0.066, "cells": 128, "mean_from_the_stack_with_no_layer": -0.056}, "r2SCAN": {"vacuum_step_hafnia_less_silica_eV": -0.189, "slab_gap_eV": 3.725, "highest_filled_state_shares": {"O": 0.95, "Si": 0.0, "Hf": 0.04, "Dy": 0.0, "Nb": 0.0}, "lowest_empty_state_shares": {"O": 0.35, "Si": 0.01, "Hf": 0.07, "Dy": 0.05, "Nb": 0.52}, "threshold_shift_V": -1.665, "largest_force_left_eV_per_angstrom": 1.333, "dopants": {"Dy": {"effective_coordination_number": 5.84, "oxygen_bond_angstrom": 2.292, "share_of_its_oxygens_on_Si": 0.46, "share_of_its_oxygens_on_Hf": 0.46}, "Nb": {"effective_coordination_number": 5.29, "oxygen_bond_angstrom": 1.962, "share_of_its_oxygens_on_Si": 0.17, "share_of_its_oxygens_on_Hf": 0.67}}, "Si_O_Si_bridges": 43, "oxygens_on_one_Si": 10, "O_O_bonds": 0}, "structure_from_the_learned_potentials": {"cell_angstrom": [10.5, 10.5, 29.0], "elements": "O O O O O O O O O O Si O O Si O Si O Si Si Si O O Si O Si Si O O O O O O O O O Si Si Si Si O O O O Si Si Si Si O O O O O O Si O Si Si Si O Si Si O O O Si O O O O O O O Hf O O Hf O O O Hf Hf O Hf O Hf Hf Hf Hf O Hf O O Hf O O O Hf Hf Hf O O O O O O O O O O O O Hf Hf O Hf Hf O O O Hf O O Hf O O O O O Hf O O O O O O Hf O O Hf O O O O Hf O O Dy O O Nb Nb Dy O O Dy Dy O Dy O O O O O Dy O O", "tags": "0000001010011001100101110011100000010111111100110101001010111010101111111112112222111122112121221122222111122212112212111111212121221221221122221111111111111111111111", "positions_angstrom": [[5.554, 1.892, 6.102], [6.562, 4.452, 5.594], [10.26, 9.547, 7.539], [0.335, 1.472, 8.658], [4.855, 10.169, 7.466], [3.696, 0.195, 5.126], [7.562, 3.881, 11.86], [0.95, 10.071, 5.212], [1.528, 9.211, 12.709], [6.982, 8.707, 7.567], [5.445, 3.518, 6.396], [1.705, 5.37, 12.117], [4.328, 0.769, 11.358], [2.313, 3.588, 6.03], [0.058, 5.784, 7.805], [3.533, 7.372, 9.562], [9.818, 6.374, 12.84], [0.138, 5.9, 6.19], [1.889, 1.726, 8.262], [4.529, 6.457, 15.999], [4.656, 7.613, 8.371], [2.124, 7.181, 8.774], [2.697, 4.82, 10.926], [8.152, 3.744, 9.311], [2.177, 0.62, 5.586], [10.296, 10.442, 8.868], [8.458, 5.737, 14.918], [1.725, 1.13, 11.679], [8.804, 1.91, 11.212], [8.821, 9.131, 5.509], [3.919, 3.954, 5.938], [5.776, 3.847, 7.986], [0.394, 7.495, 5.84], [2.238, 0.575, 7.194], [6.264, 9.827, 5.326], [4.699, 9.646, 11.156], [7.304, 8.705, 5.954], [3.067, 1.733, 10.994], [0.976, 6.079, 9.078], [5.809, 5.732, 15.284], [8.834, 10.399, 9.606], [6.334, 5.365, 10.185], [3.494, 8.693, 10.524], [0.153, 5.66, 11.687], [7.601, 5.665, 6.036], [6.919, 4.729, 8.79], [8.602, 0.279, 11.166], [4.888, 9.165, 12.694], [7.612, 5.646, 7.658], [3.74, 6.024, 10.513], [9.173, 5.46, 5.589], [9.888, 10.285, 12.066], [2.057, 3.175, 7.577], [10.387, 9.056, 5.996], [0.833, 9.801, 9.982], [5.102, 0.3, 5.982], [6.409, 5.075, 11.829], [5.566, 8.991, 8.332], [10.038, 4.208, 11.26], [0.979, 10.165, 11.566], [8.716, 3.458, 10.786], [7.103, 7.134, 5.499], [5.251, 4.388, 12.681], [1.957, 2.213, 5.163], [8.389, 6.657, 13.577], [1.336, 4.87, 5.68], [5.769, 9.492, 9.893], [7.141, 6.327, 12.562], [1.73, 4.728, 9.614], [0.079, 6.581, 10.343], [2.966, 1.603, 9.409], [7.272, 0.011, 11.995], [4.78, 3.182, 18.574], [1.121, 10.418, 17.956], [10.113, 4.396, 18.997], [1.361, 7.307, 22.342], [6.185, 1.655, 18.099], [7.159, 3.272, 14.817], [8.36, 5.942, 23.818], [10.111, 4.642, 23.447], [4.863, 2.058, 22.345], [4.863, 5.939, 23.814], [10.165, 6.301, 19.539], [1.119, 1.542, 20.124], [9.472, 2.609, 18.478], [8.28, 9.263, 17.772], [6.609, 9.891, 23.444], [6.613, 4.646, 23.445], [1.339, 0.475, 15.009], [6.655, 0.698, 19.788], [6.609, 8.419, 22.052], [0.876, 6.377, 17.722], [1.36, 2.057, 22.346], [1.422, 6.852, 20.263], [1.359, 8.747, 23.867], [8.359, 0.689, 23.821], [4.858, 8.921, 17.537], [0.02, 10.243, 19.968], [10.109, 9.893, 23.445], [3.112, 3.168, 22.06], [10.111, 3.169, 22.059], [8.358, 8.748, 23.864], [4.864, 3.499, 23.871], [3.515, 10.321, 16.433], [2.922, 8.204, 18.136], [4.833, 7.164, 20.206], [5.866, 4.524, 19.464], [4.857, 0.689, 23.817], [10.111, 8.418, 22.055], [3.111, 8.42, 22.055], [0.615, 2.471, 17.251], [8.36, 7.307, 22.34], [3.175, 6.532, 19.325], [8.189, 0.62, 14.594], [4.86, 7.307, 22.34], [3.112, 4.642, 23.447], [1.706, 9.507, 20.351], [1.361, 5.938, 23.815], [9.6, 8.791, 16.356], [6.56, 6.355, 19.439], [8.232, 9.93, 19.729], [5.584, 1.268, 14.517], [1.006, 8.37, 17.272], [7.632, 5.774, 17.69], [8.362, 3.5, 23.871], [8.309, 2.017, 20.104], [10.108, 5.89, 21.859], [4.818, 10.028, 19.237], [8.361, 2.056, 22.347], [4.81, 1.885, 20.272], [1.36, 3.496, 23.874], [3.103, 0.641, 21.86], [8.654, 0.776, 17.504], [3.111, 5.892, 21.86], [10.106, 0.64, 21.862], [3.006, 0.495, 19.777], [4.86, 8.747, 23.868], [6.608, 0.641, 21.86], [7.119, 1.564, 16.24], [6.652, 8.18, 18.3], [1.358, 0.688, 23.819], [6.612, 5.891, 21.857], [6.613, 3.169, 22.058], [3.109, 9.894, 23.445], [3.224, 3.325, 11.324], [3.141, 4.634, 18.614], [6.517, 9.537, 14.204], [1.433, 8.305, 15.337], [8.291, 8.228, 13.905], [7.341, 4.801, 16.167], [2.075, 1.19, 16.602], [3.0, 9.37, 14.402], [8.273, 3.259, 17.032], [6.542, 9.926, 16.476], [10.122, 9.597, 14.419], [4.59, 3.671, 14.771], [10.035, 8.404, 18.825], [1.69, 4.428, 17.031], [5.574, 3.635, 16.725], [3.183, 1.812, 18.234], [3.292, 5.48, 15.646], [8.346, 6.853, 20.218], [2.788, 2.798, 15.772], [7.08, 2.002, 13.112], [4.769, 6.653, 17.61], [4.577, 8.026, 15.466]]}, "structure_after_r2SCAN": {"cell_angstrom": [10.5, 10.5, 29.0], "elements": "O O O O O O O O O O Si O O Si O Si O Si Si Si O O Si O Si Si O O O O O O O O O Si Si Si Si O O O O Si Si Si Si O O O O O O Si O Si Si Si O Si Si O O O Si O O O O O O O Hf O O Hf O O O Hf Hf O Hf O Hf Hf Hf Hf O Hf O O Hf O O O Hf Hf Hf O O O O O O O O O O O O Hf Hf O Hf Hf O O O Hf O O Hf O O O O O Hf O O O O O O Hf O O Hf O O O O Hf O O Dy O O Nb Nb Dy O O Dy Dy O Dy O O O O O Dy O O", "tags": "0000001010011001100101110011100000010111111100110101001010111010101111111112112222111122112121221122222111122212112212111111212121221221221122221111111111111111111111", "positions_angstrom": [[5.554, 1.892, 6.102], [6.562, 4.452, 5.594], [10.26, 9.547, 7.539], [0.335, 1.472, 8.658], [4.855, 10.169, 7.466], [3.696, 0.195, 5.126], [7.442, 3.966, 11.897], [0.95, 10.071, 5.212], [1.652, 9.451, 12.69], [6.982, 8.707, 7.567], [5.445, 3.518, 6.396], [1.757, 5.274, 12.114], [4.322, 0.739, 11.329], [2.313, 3.588, 6.03], [0.058, 5.784, 7.805], [3.496, 7.411, 9.514], [9.947, 6.322, 12.918], [0.138, 5.9, 6.19], [1.889, 1.726, 8.262], [4.507, 6.94, 15.75], [4.656, 7.613, 8.371], [2.089, 7.187, 8.738], [2.775, 4.834, 10.897], [8.124, 3.765, 9.355], [2.177, 0.62, 5.586], [10.296, 10.442, 8.868], [8.351, 5.8, 14.845], [1.726, 1.283, 11.56], [8.577, 1.938, 11.205], [8.821, 9.131, 5.509], [3.919, 3.954, 5.938], [5.776, 3.847, 7.986], [0.394, 7.495, 5.84], [2.238, 0.575, 7.194], [6.264, 9.827, 5.326], [4.697, 9.616, 11.096], [7.304, 8.705, 5.954], [3.13, 1.77, 10.919], [0.983, 6.054, 9.08], [5.785, 6.216, 15.04], [8.845, 10.409, 9.612], [6.369, 5.498, 10.114], [3.452, 8.765, 10.412], [0.198, 5.588, 11.718], [7.601, 5.665, 6.036], [6.919, 4.729, 8.79], [8.586, 0.302, 11.169], [4.915, 9.034, 12.564], [7.612, 5.646, 7.658], [3.73, 6.09, 10.471], [9.173, 5.46, 5.589], [9.946, 10.437, 12.02], [2.057, 3.175, 7.577], [10.387, 9.056, 5.996], [0.857, 9.818, 9.96], [5.102, 0.3, 5.982], [6.436, 5.307, 11.762], [5.566, 8.991, 8.332], [9.999, 4.16, 11.32], [1.022, 10.294, 11.509], [8.622, 3.499, 10.863], [7.103, 7.134, 5.499], [5.118, 4.847, 12.539], [1.957, 2.213, 5.163], [8.505, 6.758, 13.541], [1.336, 4.87, 5.68], [5.789, 9.498, 9.866], [7.316, 6.518, 12.418], [1.766, 4.716, 9.607], [0.106, 6.513, 10.375], [3.034, 1.611, 9.342], [7.287, -0.094, 11.984], [4.509, 3.706, 18.372], [1.19, 10.904, 17.811], [10.106, 4.915, 18.72], [1.383, 7.923, 22.042], [6.082, 2.225, 17.748], [6.525, 3.263, 14.82], [8.382, 6.558, 23.518], [10.133, 5.258, 23.147], [4.885, 2.674, 22.045], [4.885, 6.555, 23.514], [10.228, 6.804, 19.302], [0.573, 2.209, 19.569], [9.686, 3.055, 18.375], [8.295, 9.565, 17.702], [6.631, 10.507, 23.144], [6.635, 5.262, 23.145], [1.412, 0.962, 14.831], [6.69, 1.338, 19.464], [6.631, 9.034, 21.752], [0.719, 6.9, 17.406], [1.382, 2.672, 22.046], [1.504, 7.297, 19.974], [1.381, 9.363, 23.567], [8.381, 1.305, 23.522], [4.832, 9.284, 17.44], [-0.108, 10.782, 19.702], [10.131, 10.509, 23.145], [3.134, 3.784, 21.761], [10.133, 3.784, 21.759], [8.38, 9.364, 23.564], [4.886, 4.114, 23.571], [3.536, 10.782, 16.42], [2.954, 8.731, 18.192], [4.893, 7.879, 19.952], [4.957, 5.383, 19.439], [4.879, 1.305, 23.517], [10.133, 9.034, 21.755], [3.133, 9.035, 21.755], [0.616, 2.975, 16.864], [8.382, 7.922, 22.04], [3.358, 6.751, 19.252], [8.141, 0.9, 14.416], [4.882, 7.923, 22.04], [3.134, 5.258, 23.147], [1.573, 10.157, 20.3], [1.383, 6.554, 23.515], [9.672, 9.253, 16.269], [6.519, 6.807, 19.34], [8.151, 10.376, 19.591], [5.283, 0.766, 14.008], [1.128, 8.852, 17.151], [7.409, 5.901, 17.687], [8.384, 4.115, 23.572], [8.221, 2.652, 19.854], [10.13, 6.506, 21.559], [4.945, 10.511, 19.06], [8.383, 2.672, 22.047], [4.918, 2.486, 19.998], [1.382, 4.112, 23.574], [3.125, 1.256, 21.56], [8.727, 1.152, 17.507], [3.133, 6.507, 21.561], [10.128, 1.256, 21.562], [3.088, 0.704, 19.492], [4.882, 9.363, 23.568], [6.63, 1.257, 21.561], [7.31, 1.727, 16.136], [6.665, 8.436, 18.087], [1.38, 1.304, 23.519], [6.634, 6.506, 21.557], [6.635, 3.785, 21.758], [3.131, 10.51, 23.145], [3.374, 3.347, 11.239], [2.82, 5.019, 18.27], [6.534, 9.494, 14.095], [1.629, 8.879, 15.265], [8.517, 8.325, 13.87], [7.167, 4.974, 16.151], [2.063, 1.683, 16.431], [3.251, 10.02, 14.253], [8.344, 3.551, 16.691], [6.686, 10.239, 16.403], [10.275, 9.839, 14.317], [4.479, 4.314, 14.594], [10.096, 8.914, 18.698], [1.533, 5.006, 16.616], [5.331, 4.479, 16.707], [3.054, 2.253, 18.226], [3.215, 6.05, 15.328], [8.375, 7.366, 19.924], [2.893, 3.272, 15.688], [6.744, 1.955, 13.02], [4.603, 7.105, 17.371], [4.682, 8.543, 15.324]]}, "notes_on_the_results": {"known_limit": "Where our DFT code holds a lanthanide's 4f shell in the core, it uses pslibrary's PAW files with an added f projector. That projector was set by agreement with VASP, so a repeat in VASP isn't wholly independent. "}, "run_times": ["melt and quench of 2 cells with the learned potential PET-MAD, 64 runs (166 atoms): 2,020 to 5,031 s each on 4 vCPUs (AMD EPYC, Intel Xeon).", "r²SCAN relaxation in our DFT code, 128 runs (166 atoms): 117 to 952 s each on 16 vCPUs (AMD EPYC, Intel Xeon).", "HSE06 single point in our DFT code, 4 runs (166 atoms): 514 to 1,185 s each on 16 vCPUs (AMD EPYC, Intel Xeon)."]}